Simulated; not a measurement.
{"formula": "YAu8In2", "space_group": "C2/m", "property": "electric field gradients and quadrupole couplings", "method": {"name": "r²SCAN", "program": "dft", "known_error": "These runs use's own PAW data, which differ from the ground state's."}, "notes": ["The gradients are for atoms at rest. Vzz is the tensor's principal value of largest size. A coupling is the size of eQVzz/h, for the isotope's tabulated quadrupole moment Q (Stone, IAEA, INDC(NDS)-0833, 2021). A site's number counts its element's sites in the structure's order.", "Spin–orbit coupling is left out, which can move the gradients at and beside Au and In. In our tests it moved some heavy elements' by next to nothing, and Bi's in Bi₂Se₃ by over half."], "caution": "Some of these results are doubtful; see the notes after them.", "structure": {"cell": {"a": 15.255, "b": 4.214, "c": 6.747, "beta": 104.65}, "sites": [["Y", "2a", 0, 0, 0], ["Au", "4i", 0.098, 0, 0.4588], ["Au", "4i", 0.1795, 0, 0.9095], ["Au", "4i", 0.3617, 0, 0.8086], ["Au", "4i", 0.4593, 0, 0.2796], ["In", "4i", 0.2765, 0, 0.3397]], "relaxed_in": "r²SCAN", "starting_structure": "a calculated one from the Alexandria database"}, "values": {"sites": {"Y": {"Vzz_1e21_V_per_m2": -1.74, "asymmetry": 0.28}, "Au1": {"Vzz_1e21_V_per_m2": 4.67, "asymmetry": 0.77, "Vzz_axis": "at 47° to its shortest bond (to In)", "isotope": "197Au", "quadrupole_coupling_size_MHz": 61.8, "highest_NQR_line_MHz": 33.8}, "Au2": {"Vzz_1e21_V_per_m2": 5.61, "asymmetry": 0.56, "Vzz_axis": "along its bonds to Au and Y", "isotope": "197Au", "quadrupole_coupling_size_MHz": 74.1, "highest_NQR_line_MHz": 38.9}, "Au3": {"Vzz_1e21_V_per_m2": -8.88, "asymmetry": 0.76, "Vzz_axis": "at 28° to its shortest bond (to Au)", "isotope": "197Au", "quadrupole_coupling_size_MHz": 117, "highest_NQR_line_MHz": 64.1}, "Au4": {"Vzz_1e21_V_per_m2": -5.18, "asymmetry": 0.03, "Vzz_axis": "at 38° to its shortest bond (to In)", "isotope": "197Au", "quadrupole_coupling_size_MHz": 68.6, "highest_NQR_line_MHz": 34.3}, "In": {"Vzz_1e21_V_per_m2": 3.01, "asymmetry": 0.05, "isotope": "115In", "quadrupole_coupling_size_MHz": 56.1, "highest_NQR_line_MHz": 9.35}}}, "ground_state": {"method": "r²SCAN", "program": "dft", "energy_above_hull_meV_per_atom": 57, "magnetic_order": "none"}, "notes_on_the_results": {"notes": ["At Au4, a coarser mesh of k-points changes the gradient by 6%.", "By Löwdin's projections in the DFT code, Au2's d orbitals hold 9.70 electrons, and dxy + dx²−y² − (dxz + dyz)/2 − dz² is +0.02, with z along the axis of Vzz; Au3's d orbitals hold 9.68 electrons, and dxy + dx²−y² − (dxz + dyz)/2 − dz² is −0.02, with z along the axis of Vzz; Au4's d orbitals hold 9.70 electrons, and dxy + dx²−y² − (dxz + dyz)/2 − dz² is −0.01, with z along the axis of Vzz. These counts move charge from anions to cations, so they compare only between sites with like neighbours, and to about 0.03 electron. A positive imbalance makes Vzz more positive, but uneven p orbitals, which aren't counted, often outweigh it.", "The gradient at Au1, Au2, Au3 and Au4 is less sure than the known error says. Those of linear gold(I) were 11 to 38% too small, and those of square-planar gold(III) up to 1.9 mm/s off, most of all where the measured one is near zero.", "At Y and In, a coarser mesh of k-points may change the gradient by up to a quarter, or by 0.04 × 10²¹ V/m² where it is small."]}, "run_times": {"this_property": ["r²SCAN single point with electric field gradients (11 atoms, 1,024 k-points): 41 s on 16 vCPUs (Intel Xeon).", "r²SCAN single point with electric field gradients on a coarser k-mesh as a check (11 atoms, 450 k-points): 87 s on 4 vCPUs (Intel Xeon).", "r²SCAN single point (11 atoms, 432 k-points): 23 s on 16 vCPUs (Intel Xeon).", "Together these used 23 vCPU-minutes."]}}